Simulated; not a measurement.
{"formula": "ScInF6", "space_group": "R-3", "property": "band gap", "method": {"name": "HSE06, without phonons or spin–orbit coupling, but for the values that name the coupling", "program": "dft"}, "structure": {"cell": {"a": 5.452, "c": 14.249}, "sites": [["Sc", "3a", 0, 0, 0], ["In", "3b", 0, 0, 0.5], ["F", "18f", 0.0052, 0.4027, 0.7487]], "relaxed_in": "r²SCAN", "starting_structure": "a calculated one, made by putting other elements into a structure from the Materials Project or the Crystallography Open Database and relaxing it with the learned potential PET-OMat"}, "values": {"band_gap_eV": 8.37, "gap_type": "direct", "valence_top_at": "Γ", "conduction_bottom_at": "Γ", "least_direct_gap_eV": 8.37, "band_gap_with_spin_orbit_eV": 8.36}, "ground_state": {"method": "r²SCAN", "program": "dft", "energy_above_hull_meV_per_atom": 1, "band_gap_eV": 6.91, "magnetic_order": "none"}, "notes_on_the_results": {"notes": ["The gap with spin–orbit coupling is HSE06's, less the 0.01 eV that the coupling takes from the gap in r²SCAN on this structure."], "on_the_method": {"known_error": "In our tests on 19 halides to which it gave over 6 eV, HSE06 was 2 eV narrower than the measured gap on average."}}, "run_times": {"this_property": ["HSE06 single point with band energies (8 atoms, 50 k-points, bands at 2 k-points): 10 s on 16 vCPUs (AMD EPYC).", "r²SCAN+SOC single point with band energies (8 atoms, 98 k-points, with a search for the band edges over many further k-points): 6 s on 16 vCPUs (AMD EPYC).", "Together these used 4.3 vCPU-minutes.", "Of these, the runs added for a study of the band edges with spin–orbit coupling (methods run: r²SCAN+SOC) used 96 vCPU-seconds.", "A calculation may also rest on runs that weren't added for it."]}}